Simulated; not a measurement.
{"formula": "Ca2Rh5Ga2Ge", "space_group": "P4/mbm", "property": "relaxed structure and formation energy", "method": {"name": "r²SCAN", "program": "dft", "known_error": "On alloys and other crystals with few anions or none in our tests, it missed measured formation enthalpies by 0.05 eV per atom and volumes by 1.5% on average. Its competing phases and elements may have used any of our builds. Put on one zero, their energies agreed within 0.13 meV per atom in nine of ten, but about one magnetic run in fifty ended in another state."}, "notes": ["A learned potential took the relaxation's first steps, and DFT finished it. No distortion of lower symmetry was looked for, except any that an order of spins or orbitals brings, so the crystal may be unstable against one.", "The hull is built from a list of measured and predicted phases of these elements, in the same method. Most of those were relaxed by a learned potential and then loosely by DFT, which in a few left the potential's cell as it was.", "In our tests the cohesive energies of 22 transition metals missed by 0.4 eV per atom on average, and a compound carries its elements' errors in proportion.", "The states at the Fermi level are averaged over about 0.1 eV.", "A label such as Rh1 counts that element's sites, in the structure's order.", "The formation energy is relative to fcc Ca, fcc Rh, α-Ga and diamond Ge.", "Our list of phases has no other structure of this formula, so none was compared."], "structure": {"cell": {"a": 10.142, "c": 3.161}, "sites": [["Ca", "4g", 0.1713, 0.6713, 0], ["Rh", "2c", 0, 0.5, 0.5], ["Rh", "8j", 0.0633, 0.1932, 0.5], ["Ga", "4g", 0.3698, 0.8698, 0], ["Ge", "2a", 0, 0, 0]], "relaxed_in": "r²SCAN", "before_relaxation": {"source": "a calculated one from the Alexandria database", "space_group": "P4/mbm", "cell": {"a": 10.238, "c": 3.191}, "sites": [["Ca", "4g", 0.1716, 0.6716, 0], ["Rh", "2c", 0, 0.5, 0.5], ["Rh", "8j", 0.0631, 0.1931, 0.5], ["Ga", "4g", 0.3699, 0.8699, 0], ["Ge", "2a", 0, 0, 0]]}}, "values": {"formation_energy_eV_per_atom": -0.652, "energy_above_hull_meV_per_atom": 63, "cohesive_energy_eV_per_atom": 4.74, "band_gap_eV": 0.0, "states_at_fermi_level_per_eV_per_atom": 0.24, "unenhanced_sommerfeld_coefficient_mJ_per_K2_per_mol_of_atoms": 0.58, "density_g_per_cm3": 8.24, "volume_Å3_per_atom": 16.26, "magnetic_order": "none", "dimensions_of_bonding": 3, "is_polar": false, "nearest_neighbours_Å": {"Rh–Ga": 2.45, "Rh–Ge": 2.6, "Ca–Ga": 2.85}, "neighbours": {"Ca": "3 Ga (1 at 2.85 and 2 at 3.09 Å), 10 Rh (2 at 2.92, 4 at 3.13 and 4 at 3.17 Å) and 2 Ca at 3.16 Å", "Rh1": "4 Ga at 2.45 Å and 4 Ca at 2.92 Å", "Rh2": "2 Ga at 2.48 Å, 2 Ge at 2.60 Å, 5 Rh (2 at 2.92, 2 at 3.16 and 1 at 3.18 Å) and 4 Ca (2 at 3.13 and 2 at 3.17 Å)", "Ga": "6 Rh (2 at 2.45 and 4 at 2.48 Å) and 3 Ca (1 at 2.85 and 2 at 3.09 Å)", "Ge": "8 Rh at 2.60 Å [cube]"}, "shortest_distances_of_other_pairs_Å": {"Ga–Ga": 3.16, "Ge–Ge": 3.16, "Ca–Ge": 3.76, "Ga–Ge": 3.98}, "lowest_mixture_of_other_formulas": [{"formula": "Ca5Rh12Ga7", "space_group": "R-3m", "share_of_atoms": 0.658, "formation_energy_eV_per_atom": -0.693, "structure_is_by_analogy": true}, {"formula": "Ca4Rh9Ge5", "space_group": "R-3m", "share_of_atoms": 0.155, "formation_energy_eV_per_atom": -0.743, "structure_is_by_analogy": true}, {"formula": "Ca5Rh19Ge12", "space_group": "P-62m", "share_of_atoms": 0.146, "formation_energy_eV_per_atom": -0.751, "structure_is_by_analogy": true}, {"formula": "CaRh2GaGe", "space_group": "I4mm", "share_of_atoms": 0.041, "formation_energy_eV_per_atom": -0.83, "structure_is_from": "OQMD"}], "energy_above_that_mixture_meV_per_atom": 63}, "notes_on_the_results": {"notes": ["No lower state came from starting with parallel spins.", "Its electrons could fill whole bands, but these overlap the next by at least 1.26 eV."]}, "run_times": {"relaxation_and_ground_state": ["The learned potential PET-MAD, first guess at the structure, which DFT may not use (20 atoms): 17 s on 4 vCPUs (AMD EPYC).", "r²SCAN single point, 4 runs (20 atoms): from 22 s (108 k-points, light settings) to 53 s (108 k-points, spin-polarised, light settings) on 4 vCPUs (Intel Xeon), summing to 2.6 min.", "r²SCAN single point (20 atoms, 288 k-points): 14 s on 16 vCPUs (Intel Xeon).", "r²SCAN relaxation (20 atoms, 112 k-points, 5 steps): 20 s on 16 vCPUs (Intel Xeon).", "r²SCAN single point with band energies (20 atoms, 144 k-points, bands at 102 k-points): 28 s on 16 vCPUs (Intel Xeon).", "Together these used 28 vCPU-minutes."]}}